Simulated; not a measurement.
{"formula": "Ba5SnTe6", "space_group": "C2/m", "property": "orbital make-up of the electronic states", "method": {"name": "r²SCAN+rVV10, with Löwdin's projections of the states", "program": "our DFT code", "known_error": "In our tests on 61 crystals, our DFT code and VASP agreed within 0.05 eV on a centre and 1 point on a share nine times in ten, but another choice of orbitals often changes a share by 10 to 60% of itself, and typically moves a centre by 0.1 eV, or by 0.3 for an early metal's d and 0.7 for a metal's p."}, "notes": ["Our DFT code projects the states on free atoms' orbitals, made orthogonal by Löwdin's method, and our own script averages over energy, so counts and shares are approximate.", "A shell's centre is the mean energy of the middle 80% of its filled states, over all its element's atoms, and its marks are the means around their 10% and 90% points. Its count includes its share of the bonds, so a formally empty shell has one too.", "Energies are from the valence-band top, and states are counted down to −17 eV. A shell may have gaps between its marks, so its centre is a mean and needn't be a level. Weight in a distant band can pull a mark far out, and the centre too.", "The shares of the highest filled and the lowest empty state are means over any states that are degenerate with them. Those within 0.3 eV can differ, since a flatter band nearby can outweigh that state.", "The rest of the states lies in shells that aren't named, such as most elements' outer s, or in no orbital, as between the atoms. Most metals' empty p shells aren't projected on, so their neighbours' counts and shares take in part of that weight.", "The empty d shell of Ba is projected on for the shares, and not for the counts.", "The d shell of Ba is wide enough to take in part of the neighbours' states, so its weight in the filled states can be too high.", "These states are calculated without spin–orbit coupling, which would split Ba 5p, Sn 5p and Te 5p.", "The remaining notes are on the crystal's structure and ground state.", "The gap in r²SCAN+rVV10 is typically 20 to 30% too narrow, by our tests.", "With spin–orbit coupling a gap in r²SCAN+rVV10 is usually too narrow, so it needn't be nearer the real one than the gap without."], "values": {"filled_shells": {"Ba 5p": {"electrons_per_atom": 6.0, "centre_eV": -12.6, "lower_mark_eV": -12.8, "upper_mark_eV": -12.1}, "Sn 5s": {"electrons_per_atom": 2.0, "centre_eV": -5.22, "lower_mark_eV": -7.3, "upper_mark_eV": -0.1}, "Sn 5p": {"electrons_per_atom": 1.8, "centre_eV": null, "lower_mark_eV": null, "upper_mark_eV": -1.4}, "Te 5s": {"electrons_per_atom": 1.8, "centre_eV": -9.48, "lower_mark_eV": -10.5, "upper_mark_eV": -9.1}, "Te 5p": {"electrons_per_atom": 5.3, "centre_eV": -1.08, "lower_mark_eV": -2.2, "upper_mark_eV": -0.4}}, "shares_within_0.3_eV_of_the_valence_band_top_percent": {"Te 5p": 67, "Ba 5d": 15, "Sn 5s": 15, "the rest": 2}, "shares_within_0.3_eV_of_the_conduction_band_bottom_percent": {"Ba 5d": 93, "Te 5p": 3, "the rest": 4}, "shares_of_the_highest_filled_state_percent": {"Te 5p": 58, "Sn 5s": 21, "Ba 5d": 19, "the rest": 2}, "shares_of_the_lowest_empty_state_percent": {"Ba 5d": 96, "Te 5p": 1, "the rest": 4}}, "structure": {"cell": {"a": 8.472, "b": 14.67, "c": 8.472, "beta": 109.51}, "sites": [["Ba", "2a", 0, 0, 0], ["Ba", "4g", 0, 0.3315, 0], ["Ba", "4h", 0, 0.1661, 0.5], ["Sn", "2d", 0, 0.5, 0.5], ["Te", "4i", 0.2618, 0, 0.7429], ["Te", "8j", 0.2403, 0.34, 0.7414]], "relaxed_in": "r²SCAN+rVV10", "starting_structure": "a calculated one from the Alexandria database"}, "ground_state": {"method": "r²SCAN+rVV10", "program": "our DFT code", "energy_above_hull_meV_per_atom": 37, "magnetic_order": "none"}, "notes_on_the_results": {"notes": ["Part of Sn 5p lies far down, among the s bands, which pull its lower mark down to −7.9 eV, and can pull its centre too, which comes out at −2.43 eV, so neither is given as a value.", "The highest energy at which Ba 5p holds most of the states is −12.40 eV, and the next band begins 2.25 eV above that."]}, "run_times": {"this_property": ["Our DFT code, r²SCAN+rVV10 single point with density of states, 2 runs (12 atoms, 4×4×4 k-mesh, 448-point k-mesh for the density of states): 43 to 52 s each on 16 vCPUs (AMD EPYC).", "Of these, the runs added for the analysis of the shells (methods run: r²SCAN+rVV10) used 14 vCPU-minutes.", "Of these, the runs added for the analysis of the band edges (methods run: r²SCAN+rVV10) used 11 vCPU-minutes.", "A calculation may also rest on runs that weren't added for it."]}}